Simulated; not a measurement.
{"formula": "NiInO3", "space_group": "Pnma", "property": "magnetic ground state among collinear orders", "method": {"name": "r²SCAN+U (U = 2.4 eV on Ni)", "program": "dft", "known_error": "On oxides and halides with a U in our tests, it told rightly whether a magnet has a net moment or is an antiferromagnet in 158 of 184, missed measured ordered moments by 0.3 μB on average, and gave an order to 10 of 11 that really have none. Its competing phases and elements may have used one too. Put on one zero, their energies agreed within 0.13 meV per atom in nine of ten, but about one magnetic run in fifty ended in another state."}, "notes": ["The moments are spins alone, and a site's is that within a sphere whose radius is about 0.4 of its atom's shortest bond.", "A label such as O1 counts that element's sites, in the structure's order.", "The polarisation is averaged over about 0.1 eV."], "caution": "Some of these results are doubtful; see the notes after them.", "structure": {"cell": {"a": 5.315, "b": 7.514, "c": 5.09}, "sites": [["Ni", "4a", 0, 0, 0], ["In", "4c", 0.0649, 0.25, 0.4771], ["O", "4c", 0.4488, 0.25, 0.6222], ["O", "8d", 0.199, 0.5655, 0.6976]], "relaxed_in": "r²SCAN+U (U = 2.4 eV on Ni)", "starting_structure": "a calculated one from the Alexandria database"}, "values": {"magnetic_order": "ferromagnetic", "kind_of_order_is_decided_in_this_method": true, "net_moment_μB_per_formula_unit": 1.0, "magnetisation_T": 0.23, "site_moments_μB": {"Ni": 1.16, "O1": -0.05, "O2": -0.08}, "spin_polarisation_at_fermi_level_percent": 100, "whole_band_gap_of_the_insulating_spin_eV": 2.76, "list_of_orders": [{"order": "parallel spins", "energy_meV_per_magnetic_atom": 0}, {"order": "spins opposed in none of the Ni–Ni pairs at 3.68 Å, half at 3.76 Å and none at 5.09 Å", "energy_meV_per_magnetic_atom": 30}, {"order": "spins opposed in none of the Ni–Ni pairs at 3.68 Å, all at 3.76 Å and none at 5.09 Å", "energy_meV_per_magnetic_atom": 67}, {"order": "spins opposed in half of the Ni–Ni pairs at 3.68 Å, none at 3.76 Å and none at 5.09 Å", "energy_meV_per_magnetic_atom": 77}, {"order": "spins opposed in all of the Ni–Ni pairs at 3.68 Å, all at 3.76 Å and none at 5.09 Å (0.9 μB on Ni)", "energy_meV_per_magnetic_atom": 249}]}, "ground_state": {"method": "r²SCAN+U", "program": "dft", "energy_above_hull_meV_per_atom": 68}, "notes_on_the_results": {"notes": ["By their coarse meshes of k-points, the list's energies can be several meV off.", "The pairs that O bridges at over 140° are Ni–O–Ni at 3.68 Å (143°) and 3.76 Å (140°).", "This is the lowest state found from 17 collinear starts. The list's distances and energies, per Ni, are from rougher runs with fewer k-points, on the structure relaxed from parallel spins. An order that turns over less often, as with two layers up and two down, lies closer to parallel spins, at +30 meV per Ni in the rougher runs, but isn't counted as the best other state. The list leaves out further states, from +77 up.", "The electrons with a U may settle in several states, and this is the lowest that a search found in this cell.", "It is a half-metal, with its gap in the minority spin.", "The crystal comes out as a metal with its U, which suits insulators: a U favours moments, and an order of charges or orbitals that would open a gap can be missed."]}}